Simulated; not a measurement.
{"reaction": "SrBr2 → SrBr + Br", "what": "Loss of Br from strontium dibromide as a radical, in the gas", "about": "Each species is calculated as one uncharged molecule in vacuum, in its lowest form found, whatever its form in a real solid, liquid or vapour. Molecules are chosen to fill series, and some have never been made.", "series": ["Loss of Br from MBr2 as a radical, in the gas", "Loss of X from SrX2 as a radical, in the gas"], "method": {"program": "The DFT code, in Gaussian basis sets, with all electrons and scalar relativity (X2C).", "structures": "Shapes, conformers and spins were searched with the learned potential OrbMol-v2. The lowest few of each spin were then relaxed in PBE0-D3(BJ), which also gave the harmonic vibrations. That used x2c-TZVPPall on C and H, and the energies' basis on other atoms.", "energies": "Single points on those structures, each with a search for lower electronic states, in x2c-TZVPPall (quadruple zeta from K on) with added diffuse functions, and with no counterpoise correction. Open shells are unrestricted, and so is a singlet where that lowers it. Each species has the spin that is lowest in ωB97M-V, which is the main method. ωB97M(2) is a double hybrid.", "CCSD(T)": "On restricted Hartree–Fock orbitals, in x2c-TZVPPall, plus MP2's change on going to x2c-QZVPPall with added diffuse functions. Hf to Hg instead have cc-pwCVTZ-PP and cc-pwCVQZ-PP, with core potentials. The valence is correlated, with any shells just under it, and the rest is frozen. It isn't extrapolated to a complete basis.", "thermal_terms": "An ideal gas at 1 bar, of rigid rotors with PBE0-D3(BJ)'s unscaled harmonic vibrations. The entropy of modes under about 100 cm⁻¹ is damped by Grimme's formula. Only one conformer counts, so entropies and free energies of floppy molecules are rough. All the methods share these terms, and the spin–orbit shift.", "charges_and_bond_orders": "Intrinsic charges and spin populations come from the DFT code's own form of intrinsic atomic orbitals, and bond orders are Wiberg–Mayer indices in similar orbitals.", "spin_orbit_coupling": "Its shift is that of self-consistent two-component PBE0, in a triple-zeta basis with spin–orbit core potentials on heavy atoms. A light degenerate radical has its first-order lowering instead, and a free F, Cl or Br atom has its hydride's shift plus that lowering (an atom's from the DFT code's built-in PBE atom)."}, "check_against_measurements": "This reaction counts as unchecked, as the check had too few cases like it. On 36 measured main-group bond enthalpies (nearly all to H, halogens or alkyls, and none of them to Ga or In), ωB97M-V is off by a mean of 10 kJ/mol (3.1%), and passes the marks that were set beforehand.", "check_of_the_search": "Of 139 random reactions that were searched again, with 2.5 times the effort and other random starts, 0 of 263 species and 2 of 32 saddles came out over 4 kJ/mol lower. The largest fall in a barrier was 41 kJ/mol (13%). The reaction enthalpies moved by a mean of 0.1 kJ/mol (0.04%). That leaves out 1 whose repeat hadn't ended.", "products_less_reactants": {"enthalpy_at_298_K_kJ_per_mol": {"ωB97M-V": 417.8, "PBE0-D3(BJ)": 410.5, "r²SCAN-D4": 421.8, "ωB97M(2)": 409.0, "CCSD(T)": 414.4}, "agreement": "The 5 values agree on its sign. They span 13 kJ/mol, or 3% of ωB97M-V's.", "its_parts_kJ_per_mol": {"ωB97M-V electronic energy": 433.6, "spin–orbit shift": -15.6, "PBE0-D3(BJ) zero-point energy": -1.3, "heating to 298 K": 1.1}, "PBE0-D3(BJ)_entropy_at_298_K_J_per_mol_K": 111, "ωB97M-V_Gibbs_energy_at_1_bar_kJ_per_mol": {"298 K": 385, "500 K": 361, "700 K": 338}, "D3(BJ)_dispersion's_part_of_PBE0's_value_kJ_per_mol": 1.4}, "the_broken_bond_in_PBE0-D3(BJ)": {"ligand": "Br", "distances_Å": {"Sr–Br": 2.753}, "bond_order": 0.36, "relaxed_force_constant_N_per_m": 109, "ligand's_intrinsic_charge_e": -0.91, "ligand's_Bader_charge_e": -0.81, "electronic_energy_to_part_the_unrelaxed_fragments_kJ_per_mol": 424, "their_relaxation_afterwards_kJ_per_mol": {"the rest": 0, "the ligand": 0}}, "ceilings_on_the_rate": {"method": "A rough ceiling, as no path was searched: the equilibrium constant, times the rate at which the two products would rejoin if every collision of hard spheres 5 Å across did so, and at most kT/h. A barrier to rejoining, a change of spin or the need to line up makes the real rate lower, perhaps by powers of ten. It's the forward rate alone, in the high-pressure limit, so a small molecule at a reactor's pressure can be far slower, and a surface far faster. The rates aren't checked against measurements, and an error of 10 kJ/mol changes one 8-fold at 300 °C. The methods share their entropies, whose error can be tenfold too, and isn't in the spread.", "200 °C": {"log10_of_the_rate_per_s": {"ωB97M-V": -30.5, "PBE0-D3(BJ)": -29.7, "r²SCAN-D4": -30.9, "ωB97M(2)": -29.5, "CCSD(T)": -30.1}, "spread_across_methods_in_powers_of_ten": 1.4, "in_ωB97M-V": {"set_by": "the products' parting", "ΔH_kJ_per_mol": 418, "log10_of_the_prefactor_of_exp(−ΔH/RT)_per_s": 15.6}}, "300 °C": {"log10_of_the_rate_per_s": {"ωB97M-V": -22.5, "PBE0-D3(BJ)": -21.8, "r²SCAN-D4": -22.8, "ωB97M(2)": -21.7, "CCSD(T)": -22.1}, "spread_across_methods_in_powers_of_ten": 1.2, "in_ωB97M-V": {"set_by": "the products' parting", "ΔH_kJ_per_mol": 418, "log10_of_the_prefactor_of_exp(−ΔH/RT)_per_s": 15.6}}, "400 °C": {"log10_of_the_rate_per_s": {"ωB97M-V": -16.8, "PBE0-D3(BJ)": -16.2, "r²SCAN-D4": -17.1, "ωB97M(2)": -16.1, "CCSD(T)": -16.5}, "spread_across_methods_in_powers_of_ten": 1.0, "in_ωB97M-V": {"set_by": "the products' parting", "ΔH_kJ_per_mol": 418, "log10_of_the_prefactor_of_exp(−ΔH/RT)_per_s": 15.6}}}, "species": [{"species": "SrBr2", "name": "strontium dibromide", "formula": "Br2Sr", "spin": "singlet", "starts_relaxed": {"by the learned potential": 8, "by DFT, until clearly higher": 3}, "in_PBE0-D3(BJ)": {"bonds_to_the_centre": [{"ligand": "Br", "count": 2, "distances_Å": {"Sr–Br": 2.753}, "bond_order": 0.36, "relaxed_force_constant_N_per_m": 109, "ligand's_intrinsic_charge_e": -0.91}], "angles_degrees": {"Br–Sr–Br": [154]}, "centre's_charge_e": {"intrinsic": 1.82, "Bader": 1.63}, "dipole_moment_D": 3.68, "highest_filled_level_eV": -7.58, "orbital_gap_eV": 5.38, "zero_point_energy_kJ_per_mol": 2.6, "entropy_at_298_K_J_per_mol_K": 328, "strongest_harmonic_infrared_bands_[cm⁻¹,km/mol]": [[173, 5], [246, 103]], "atoms_Å": "Sr 0.000 0.000 0.000; Br -0.705 1.739 2.015; Br 1.804 -1.278 -1.641"}}, {"species": "SrBr", "name": "strontium monobromide", "formula": "BrSr", "spin": "doublet", "⟨S²⟩_in_ωB97M-V": 0.75, "starts_relaxed": {"by the learned potential": 8, "by DFT, until clearly higher": 1}, "in_PBE0-D3(BJ)": {"bonds_to_the_centre": [{"ligand": "Br", "count": 1, "distances_Å": {"Sr–Br": 2.728}, "bond_order": 0.35, "relaxed_force_constant_N_per_m": 114, "ligand's_intrinsic_charge_e": -0.94}], "centre's_charge_e": {"intrinsic": 0.94, "Bader": 0.82}, "centre's_intrinsic_spin_population": 0.94, "dipole_moment_D": 4.73, "highest_filled_level_eV": -4.19, "orbital_gap_eV": 2.04, "zero_point_energy_kJ_per_mol": 1.3, "entropy_at_298_K_J_per_mol_K": 264, "strongest_harmonic_infrared_bands_[cm⁻¹,km/mol]": [[216, 25]], "atoms_Å": "Sr 0.000 0.000 0.000; Br -2.259 0.711 1.355"}}, {"species": "Br", "name": "bromine atom", "formula": "Br", "smiles": "[Br]", "spin": "doublet", "⟨S²⟩_in_ωB97M-V": 0.752}], "run_times": ["search over shapes, conformers and spins, with the learned potential OrbMol-v2, 2 runs (2 to 3 atoms): 7 to 10 s each on 4 vCPUs (AMD EPYC).", "PBE0-D3(BJ) relaxations and vibrations, in the DFT code, 3 runs (1 to 3 atoms): 7 to 257 s each on 4 vCPUs (AMD EPYC, Intel Xeon).", "single points in four functionals, with PBE0's charges and bond orders, in the DFT code, 3 runs (1 to 3 atoms): 12 to 77 s each on 4 vCPUs (AMD EPYC, Intel Xeon).", "PBE0 single points without and with spin–orbit coupling, in the DFT code, 3 runs (2 to 3 atoms): 3 to 25 s each on 4 vCPUs (AMD EPYC).", "CCSD(T) in a triple-zeta basis, and MP2 in a quadruple-zeta one, in the DFT code (3 atoms): 20 s on 8 vCPUs (AMD EPYC).", "CCSD(T) in a triple-zeta basis, and MP2 in a quadruple-zeta one, in the DFT code, 2 runs (1 to 2 atoms): 4 to 37 s each on 4 vCPUs (AMD EPYC).", "PBE0-D3(BJ) single points of the two unrelaxed fragments, in the DFT code (2 atoms): 11 s on 4 vCPUs (AMD EPYC)."]}